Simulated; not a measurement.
{"formula": "K2NpPuSe4", "space_group": "P2/m", "property": "electric field gradients and quadrupole couplings", "method": {"name": "r²SCAN+rVV10", "program": "dft", "known_error": "In our tests on 74 crystals, none a known magnet or with a U, 83 quadrupole couplings lay typically 10% from the measured ones, but small ones can be far off, and in four salts with nearly degenerate d orbitals Fe's Mössbauer splittings were mostly 1.6 to 3 times too large."}, "notes": ["The gradients are for atoms at rest. Vzz is the tensor's principal value of largest size. A coupling is the size of eQVzz/h, for the isotope's tabulated quadrupole moment Q (Stone, IAEA, INDC(NDS)-0833, 2021). A site's number counts its element's sites in the structure's order.", "Spin–orbit coupling is left out, which can move the gradients at and beside Np and Pu. In our tests it moved some heavy elements' by next to nothing, and Bi's in Bi₂Se₃ by over half.", "The gradients are those of the magnetic state, whose order, uneven filling of the orbitals or slight distortion can give a site a gradient or an asymmetry that the structure's symmetry forbids. Where it makes a site's atoms differ, the largest is given. An NQR line leaves out the hyperfine field of that order, which would split it.", "The remaining notes are on the crystal's structure and ground state.", "A partly filled 5f shell has several states in r²SCAN, and a calculation can end in one that is up to 0.1 eV per atom above the lowest, with another gap and another ranking of the magnetic orders.", "The ground state's moments on neptunium and plutonium are the spins alone, without the orbital moments that spin–orbit coupling brings. The real moments on neptunium and plutonium, and their order, may be quite different, or they may vanish.", "r²SCAN puts the filled 5f levels of neptunium and plutonium too high and the empty ones too low, so the real gap may be much wider than r²SCAN's.", "r²SCAN+rVV10 can choose the wrong magnetic order, or give one to a crystal that really has none."], "caution": "Some of these results are doubtful; see the notes after them.", "structure": {"cell": {"a": 7.416, "b": 4.319, "c": 7.928, "beta": 108.34}, "sites": [["K", "1a", 0, 0, 0], ["K", "1e", 0.5, 0.5, 0], ["Np", "1f", 0, 0.5, 0.5], ["Pu", "1g", 0.5, 0, 0.5], ["Se", "2m", 0.2377, 0, 0.7115], ["Se", "2n", 0.2636, 0.5, 0.2892]], "relaxed_in": "r²SCAN+rVV10", "starting_structure": "a calculated one from the Alexandria database"}, "values": {"sites": {"K1": {"Vzz_1e21_V_per_m2": -1.15, "asymmetry": 0.02, "Vzz_axis": "at 48° to its shortest bond (to Se)", "isotope": "39K", "quadrupole_coupling_size_MHz": 1.68, "highest_NQR_line_MHz": 0.841}, "K2": {"Vzz_1e21_V_per_m2": -1.15, "asymmetry": 0.03, "Vzz_axis": "at 47° to its shortest bond (to Se)", "isotope": "39K", "quadrupole_coupling_size_MHz": 1.68, "highest_NQR_line_MHz": 0.838}, "Np": {"Vzz_1e21_V_per_m2": null}, "Pu": {"Vzz_1e21_V_per_m2": null}, "Se1": {"Vzz_1e21_V_per_m2": -0.92, "asymmetry": 0.8}, "Se2": {"Vzz_1e21_V_per_m2": 1.25, "asymmetry": 0.27}}}, "ground_state": {"method": "r²SCAN+rVV10", "program": "dft", "energy_above_hull_meV_per_atom": 0, "magnetic_order": "ferromagnetic"}, "notes_on_the_results": {"notes": ["In 10²¹ V/m², Vzz comes out as +9.9 (asymmetry 0.16) at Np and +12.4 (asymmetry 0.27) at Pu. That isn't given as a value, since the f shell may be partly filled, and this calculation can't be relied on for which of its orbitals are filled.", "Where the asymmetry is near 1, Vzz's sign and axis say little."]}, "run_times": {"this_property": ["r²SCAN+rVV10 single point with electric field gradients (8 atoms, 192 k-points, spin-polarised): 4.4 min on 16 vCPUs (Intel Xeon)."]}}